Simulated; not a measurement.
{"formula": "Ni2PdO4", "space_group": "Cmmm", "property": "phonon spectrum", "method": {"name": "harmonic phonons by finite displacements in r²SCAN+U", "program": "The DFT code for the forces and phonopy 4.13 for the interpolation, with our own scripts for the force constants and sums", "known_error": "In our tests of r²SCAN on magnetic insulators, mostly with a U, the highest optical frequency at Γ, without any longitudinal shift, was typically 1% from the measured one and at worst 35% (17 crystals), and the entropy, which lacks the spins' part, up to 22% too low (4)."}, "notes": ["The force constants are from frozen waves at 8 distinct wavevectors, on a superlattice that is at least 11 Å across.", "The LO–TO splitting is from Born charges and ε∞ found by perturbation theory with PBEsol+U, on the crystal as relaxed in PBEsol+U, with a U of 6.2 eV on Ni, so the longitudinal modes and the highest frequency are less sure than the rest.", "The optical frequencies at Γ are without the shift of the longitudinal modes.", "The sums over the modes are given whether or not the crystal survives to each temperature, and leave out anharmonicity, thermal expansion and the spins' part.", "An instability between the calculated wavevectors could be missed, as could a weak one to a uniform strain.", "The Debye temperature is that of a Debye spectrum with the same mean frequency, and can lie far from the usual one, which rests on the sound waves.", "The dispersion's lines are in the reciprocal axes of the conventional cell, and run from Γ up to the wave that doubles the primitive cell. A point with * is interpolated, which is least sure for the lowest branches, and can make a real mode imaginary. At ζ = 0 the longitudinal modes have their shift for that direction.", "Wavevectors q are in the reciprocal axes of the conventional cell. After ≡ comes the shortest equivalent one.", "The remaining notes are on the crystal's structure and ground state.", "In our tests on oxides of divalent Mn or Ni, the gap in r²SCAN with a U was mostly too narrow, by up to 1.8 eV.", "r²SCAN+U can choose the wrong magnetic order, or give one to a crystal that really has none."], "structure": {"cell": {"a": 5.885, "b": 8.462, "c": 2.998}, "sites": [["Ni", "4e", 0.25, 0.25, 0], ["Pd", "2c", 0.5, 0, 0.5], ["O", "4g", 0.2756, 0, 0], ["O", "4j", 0, 0.2643, 0.5]], "relaxed_in": "r²SCAN+U (U = 2.4 eV on Ni)", "starting_structure": "a calculated one from the Alexandria database"}, "values": {"has_imaginary_modes": false, "highest_frequency_cm-1": 642, "optical_frequencies_at_gamma_cm-1": [142, 190, 198, 222, 250, 289, 302, 317, 409, 419, 454, 517, 526, 529, 542, 568, 581, 608], "highest_longitudinal_frequency_at_gamma_cm-1": 640, "frequencies_at_zone_boundary_cm-1": {"q = (1/2, 1/2, 0)": [73, 89, 144, 153, 163, 194, 195, 252, 276, 306, 350, 394, 432, 481, 515, 534, 537, 540, 570, 577, 642], "q = (1, 0, 0) ≡ (0, 1, 0)": [76, 124, 133, 139, 187, 188, 197, 223, 306, 314, 369, 379, 407, 446, 500, 536, 537, 555, 580, 610, 611], "q = (1, 0, 1/2)": [134, 178, 183, 206, 220, 226, 265, 284, 286, 309, 346, 437, 462, 464, 486, 515, 522, 542, 574, 577, 592], "q = (0, 0, 1/2)": [151, 157, 216, 221, 229, 238, 241, 289, 329, 333, 367, 423, 444, 453, 494, 502, 509, 557, 560, 578, 596], "q = (1/2, 1/2, 1/2)": [159, 161, 187, 224, 229, 236, 259, 272, 311, 337, 373, 419, 431, 485, 498, 501, 512, 554, 571, 573, 584]}, "dispersion_cm-1": {"(ζ, 0, 0)": {"ζ = 0": [0, 0, 0, 145, 190, 198, 222, 266, 289, 302, 317, 419, 454, 479, 517, 526, 529, 542, 568, 581, 631], "ζ = 1/4*": [45, 51, 72, 156, 179, 197, 208, 269, 290, 293, 328, 411, 452, 486, 512, 530, 531, 540, 565, 585, 633], "ζ = 1/2*": [87, 97, 118, 155, 171, 185, 194, 262, 278, 301, 351, 393, 442, 492, 499, 533, 538, 539, 562, 594, 632], "ζ = 3/4*": [105, 120, 133, 136, 154, 190, 213, 229, 295, 309, 371, 376, 421, 462, 502, 534, 539, 550, 569, 605, 621], "ζ = 1": [76, 124, 133, 139, 187, 188, 197, 223, 306, 314, 369, 379, 407, 446, 500, 536, 537, 555, 580, 610, 611]}, "(0, ζ, 0)": {"ζ = 0": [0, 0, 0, 142, 190, 198, 224, 250, 289, 317, 336, 409, 419, 470, 517, 526, 529, 542, 568, 608, 640], "ζ = 1/4*": [34, 36, 61, 137, 190, 192, 225, 244, 295, 322, 331, 406, 416, 466, 515, 530, 531, 541, 571, 608, 636], "ζ = 1/2*": [65, 67, 117, 129, 177, 189, 228, 228, 307, 320, 336, 403, 407, 457, 510, 533, 539, 541, 576, 609, 626], "ζ = 3/4*": [76, 99, 132, 155, 164, 188, 208, 228, 310, 313, 354, 393, 405, 450, 503, 536, 537, 551, 579, 610, 616], "ζ = 1": [76, 124, 133, 139, 187, 188, 197, 223, 306, 314, 369, 379, 407, 446, 500, 536, 537, 555, 580, 610, 611]}, "(0, 0, ζ)": {"ζ = 0": [0, 0, 0, 142, 190, 206, 222, 250, 289, 302, 317, 409, 443, 454, 517, 526, 529, 568, 581, 608, 635], "ζ = 1/8*": [35, 52, 100, 145, 196, 219, 224, 247, 294, 308, 333, 404, 446, 456, 512, 529, 537, 570, 580, 589, 638], "ζ = 1/4*": [95, 99, 156, 190, 210, 214, 245, 264, 279, 350, 355, 390, 432, 480, 498, 537, 538, 549, 573, 577, 634], "ζ = 3/8*": [139, 141, 186, 213, 223, 245, 259, 261, 306, 346, 374, 395, 436, 474, 496, 507, 523, 553, 563, 583, 610], "ζ = 1/2": [151, 157, 216, 221, 229, 238, 241, 289, 329, 333, 367, 423, 444, 453, 494, 502, 509, 557, 560, 578, 596]}}, "density_of_states": {"bin_width_cm-1": 40, "percent_of_modes": [0, 1, 4, 7, 9, 10, 8, 5, 7, 2, 8, 5, 8, 12, 11, 4, 0]}, "mean_frequency_cm-1": 364, "mean_frequency_by_element_cm-1": {"Ni": 212, "Pd": 285, "O": 460}, "debye_temperature_of_the_mean_frequency_K": 699, "widest_gap_cm-1": 0, "zero_point_energy_meV_per_atom": 67.8, "vibrational_free_energy_meV_per_atom": {"50 K": 68, "100 K": 67, "200 K": 59, "298 K": 45, "600 K": -35, "1000 K": -197}, "vibrational_entropy_J_per_K_mol_atoms": {"50 K": 0.7, "100 K": 3.4, "200 K": 10.7, "298 K": 17.5, "600 K": 32.5, "1000 K": 44.6}, "isochoric_heat_capacity_J_per_K_mol_atoms": {"50 K": 1.9, "100 K": 6.7, "200 K": 14.7, "298 K": 19.0, "600 K": 23.2, "1000 K": 24.3}, "isochoric_specific_heat_at_298_K_J_per_g_K": 0.462, "mean_on_site_force_constant_N_per_m": {"Ni": 174, "Pd": 692, "O": 214}, "rms_displacement_along_one_axis_at_298_K_Å": {"Ni": 0.068, "Pd": 0.053, "O": 0.071}, "rms_displacement_along_one_axis_at_0_K_Å": {"Ni": 0.039, "Pd": 0.028, "O": 0.052}, "rms_displacement_by_axis_at_298_K_Å": {"Ni": {"a": 0.07, "b": 0.07, "c": 0.063}, "Pd": {"a": 0.06, "b": 0.051, "c": 0.047}, "O": {"a": 0.074, "b": 0.071, "c": 0.069}}}, "ground_state": {"method": "r²SCAN+U", "program": "dft", "energy_above_hull_meV_per_atom": 13, "magnetic_order": "antiferromagnetic"}, "notes_on_the_results": {"notes": ["The zone's boundary is listed only where a wave doubles the cell. The softest mode there has 53% of its kinetic energy on Pd, 25% on Ni and 23% on O.", "The spectrum has no gap wider than 6 cm⁻¹.", "The forces are those of its calculated antiferromagnetic order at 0 K."]}, "run_times": {"this_property": ["r²SCAN+U single point (7 atoms, 432 k-points, spin-polarised): 30 s on 4 vCPUs (AMD EPYC).", "r²SCAN+U single point, 49 runs (spin-polarised): from 10 s (7 atoms, 432 k-points) to 94 s (28 atoms, 108 k-points) on 16 vCPUs (AMD EPYC), summing to 30 min.", "PBEsol+U single point, 2 runs (7 atoms, spin-polarised): 7 s (120 k-points) and 15 s (540 k-points) on 4 vCPUs (AMD EPYC).", "PBEsol+U relaxation (7 atoms, 120 k-points, spin-polarised, 6 steps): 15 s on 4 vCPUs (Intel Xeon).", "PBEsol+U single point with band energies (7 atoms, 540 k-points, bands at 228 k-points, spin-polarised): 12 s on 16 vCPUs (AMD EPYC).", "PBEsol+U single point with band energies (7 atoms, 540 k-points, bands at 15 k-points, spin-polarised): 16 s on 4 vCPUs (AMD EPYC).", "PBEsol+U DFPT permittivity and Born charges with their ground state (7 atoms, 224 k-points, further k-points of its own for the field's response, spin-polarised): 33 s on 16 vCPUs (AMD EPYC).", "phonopy, phonon spectrum and thermal properties from given force constants (7 atoms): 2 s on 4 vCPUs (AMD EPYC).", "phonopy, phonon density of states from given force constants (7 atoms): 2 s on 4 vCPUs (AMD EPYC).", "phonopy, phonon dispersion from given force constants (7 atoms): 2 s on 4 vCPUs (AMD EPYC).", "Together these used 8.4 vCPU-hours."]}}